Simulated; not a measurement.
{"formula": "Mn2B", "space_group": "I4/mcm", "property": "an error bar on a formation energy", "method": {"name": "BEEF-vdW's ensemble, starting from the crystal as relaxed in r²SCAN", "program": "VASP 6.6.1", "settings": {"compare": "elements"}, "run_in": "BEEF-vdW", "as_run": ["Energies in BEEF-vdW, by VASP. Each spread is one standard deviation over its ensemble of functionals, with the structures and densities held.", "The crystal was relaxed again in BEEF-vdW, from its ground state's magnetic order, and its volume fell by 1.4%."], "by_quantity": ["formation energy: BEEF-vdW, with its ensemble's spread"], "in_general": "The crystal, its elements and competing phases are relaxed in BEEF-vdW, a trained functional with an ensemble of variants (Wellendorff et al., 2012). Of our 124 nonmagnetic compounds, 65% had a measured enthalpy within one spread. BEEF-vdW's formation enthalpies were 0.18 eV per atom too shallow for insulators, 0.12 for carbides, nitrides and borides, and about right for intermetallics. The spread misses errors that all variants share, as in NiO. VASP gives the energies, their parts, forces and stresses, and ASE makes the ensemble's members from the parts. Our own scripts step the structures to their minima, take differences between phases, and work out the members' spread and shares."}, "notes": ["Energies in BEEF-vdW, by VASP. Each spread is one standard deviation over its ensemble of functionals, with the structures and densities held.", "It wasn't set against any competing phase.", "All the ensemble's functionals are GGAs, so its spread leaves out what a U or exact exchange would do to d or f electrons with moments. Our 124 test compounds had no moments."], "values": {"formation_energy_in_BEEF-vdW_in_eV_per_atom": -0.393, "spread_of_the_formation_energy_over_BEEF-vdW's_ensemble_in_eV_per_atom": 0.097}, "structure": {"cell": {"a": 5.097, "c": 4.229}, "sites": [["Mn", "8h", 0.1625, 0.6625, 0], ["B", "4a", 0, 0, 0.25]], "relaxed_in": "r²SCAN", "starting_structure": "a measured one from the Crystallography Open Database"}, "notes_on_the_results": {"notes": ["The crystal was relaxed again in BEEF-vdW, from its ground state's magnetic order, and its volume fell by 1.4%.", "Formation energy: −0.393 eV per atom, with a spread of 0.097, from α-Mn (space group I-43m, taken as ferrimagnetic, unlike the real metal) and α-rhombohedral B (space group R-3m)."], "on_the_method": {"caveats": ["Its ground state is ferrimagnetic by opposed spins, unequal in size or number, on sites that are all alike in the starting structure."], "uncertainty_of_the_calculation": {"formation energy": "0.1 eV per atom"}}}, "run_times": {"this_calculation": ["VASP, BEEF-vdW single point, 2 runs (6 atoms, spin-polarised): 77 s (105 k-points, light settings) and 4.2 min (864 k-points) on 16 vCPUs.", "The learned potential PET-OMat, finite-difference Hessian to precondition DFT's relaxation, 2 runs (6 atoms): 8 to 9 s each on 4 vCPUs (AMD EPYC).", "VASP, BEEF-vdW relaxation, 2 runs (6 atoms, spin-polarised): 4.9 min (7×7×7 k-mesh, 4 steps) and 12 min (864 k-points, 3 steps) on 16 vCPUs.", "VASP, BEEF-vdW single point with its error ensemble, 2 runs: 36 s (12 atoms, 6×6×6 k-mesh) and 3.4 min (6 atoms, 864 k-points, spin-polarised) on 16 vCPUs.", "VASP, BEEF-vdW single point with its error ensemble (29 atoms, 6×6×6 k-mesh, spin-polarised): 30 min on 32 vCPUs (AMD EPYC).", "Together these used 23 vCPU-hours."]}}